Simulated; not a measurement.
{"formula": "BaMg2Sb2", "space_group": "P-3m1", "property": "point defect", "of": {"defect": "Al on Mg's site"}, "method": {"name": "DD-RSH-CAM supercell at one k-point, with the atoms held where r²SCAN+rVV10 left them after a search in PBEsol, and corrected for its size", "program": "VASP 6.6.1, with our DFT code for the band gap and the permittivities, and pydefect 0.10.1 for the correction", "known_error": "Seventeen donors' levels were 0.19 eV from measured ones on average, but the six deeper than 0.1 eV were 0.4 off and the worst 1.7."}, "notes": ["Charges from +1 to −1 were calculated, in a supercell of 50 atoms whose images lie 11.6 Å apart. There, at one mean-value k-point, away from Γ, VASP relaxed ten defect structures with PBEsol, and then, with r²SCAN+rVV10, the best at each charge that the defect held. A relaxation stops, often at its first step in the second functional, once it is predicted to gain under 4 meV more in the first or 8 meV in the second, and that gain is counted. One that runs out of steps may have up to 50 meV left. The size correction (after Kumagai and Oba) uses a static permittivity of 13.7 to 15.5 by axis.", "Only the nearest neighbours are listed, so longer bonds may be left out.", "A shallow level's depth isn't the hybrid's own, since the model takes its mass and permittivity from the study in r²SCAN.", "The remaining notes are on the crystal's structure and ground state.", "Without spin–orbit coupling, a narrow gap in r²SCAN+rVV10 of a compound of Sb, Te, Hg or Tl can be too wide as well as too narrow.", "With spin–orbit coupling a gap in r²SCAN+rVV10 is usually too narrow, so it needn't be nearer the real one than the gap without."], "caution": "Some of these results are doubtful; see the notes after them.", "structure": {"cell": {"a": 4.773, "c": 8.145}, "sites": [["Ba", "1a", 0, 0, 0], ["Mg", "2d", "1/3", "2/3", 0.3764], ["Sb", "2d", "1/3", "2/3", 0.7316]], "relaxed_in": "r²SCAN+rVV10", "starting_structure": "a measured one from the Crystallography Open Database"}, "values": {"host_band_gap_eV": 1.46, "stable_charges": [1, 0], "transition_levels": [{"charges": "+1/0", "above_valence_band_eV": 1.44, "below_conduction_band_eV": 0.02, "kind": "shallow donor"}]}, "ground_state": {"method": "r²SCAN+rVV10", "program": "our DFT code", "energy_above_hull_meV_per_atom": 0, "magnetic_order": "none"}, "notes_on_the_results": {"notes": ["VASP then ran DD-RSH-CAM on two of the defect's structures and on the perfect cell, with the atoms held. Those are the states that were stable in r²SCAN or might become so, and the hybrid hasn't tested any other charge. The valence-band top is the perfect cell's highest level, moved by r²SCAN's step from its k-point to the true top, and the gap of 1.5 eV is DD-RSH-CAM's by our DFT code. These values leave out spin–orbit coupling, which narrows the ground state's gap by 0.21 eV. DD-RSH-CAM's share of exact exchange falls from 100% at short range to 11% at long range, which is the inverse of the crystal's electronic permittivity, and is half way between at 0.4 Å.", "As the Fermi level rises through the gap, the defect's charge goes from +1 to 0. (+1/0) is shallow: no deeper state of its electron was found, and a hydrogen-like model with a calculated band mass of 0.34 free-electron masses binds it by roughly 0.023 eV. No negative state was found to be stable in the gap.", "Counting from the valence-band top, the study from r²SCAN+rVV10's energies, in HSE06's gap of 1.4 eV, has (+1/0) shallow, about 0.023 eV from the conduction-band bottom by a hydrogen-like model.", "At a charge of +1, it has 4 Sb at 2.74 to 2.77 Å and 3 Mg at 3.47 Å, where Mg had 4 Sb at 2.89 Å and 3 Mg at 3.41 Å.", "In DD-RSH-CAM some of the charge is in a band at a charge of 0, so that state is left out.", "At a charge of −1 the extra electrons spread widely from each of the search's usual starting structures that settled in PBEsol, whose conduction band lies too low. So four distorted starting structures were relaxed again at a k-point where that band lies 0.23 eV higher. The lowest structure that kept those electrons localised gave no such state back at the usual k-point, with its atoms held. A DX centre isn't ruled out.", "These further numbers aren't settled. A state at a charge of 0 isn't counted, since some of the charge is in a band. If it is counted, then by DD-RSH-CAM's own states, at +1 and 0, (+1/0) lies 0.03 eV inside the conduction band. The energy of so spread an electron depends on the cell. At its one k-point, the perfect crystal's lowest empty level lies 0.40 eV above the conduction-band bottom, and the electron gains up to 0.18 eV by exchange with itself.", "The remaining notes are on the crystal's structure and ground state.", "Learned potentials relaxed some other structures of this formula and put them higher, and DFT didn't calculate them, so one may still be lower."]}, "run_times": {"this_property": ["Our DFT code, r²SCAN DFPT permittivity and Born charges with their ground state (5 atoms, 144 k-points, 726-point k-mesh for the density and further k-points of its own for the field's response): 1.8 min on 4 vCPUs (AMD EPYC).", "Our DFT code, RPA@r²SCAN dielectric matrix at one q-point with its ground state (5 atoms, 4 k-points, 670 empty bands, 150 eV screening cutoff): 7 s on 16 vCPUs (AMD EPYC).", "Our DFT code, DD-RSH-CAM single point (5 atoms, 144 k-points): 36 s on 16 vCPUs (AMD EPYC).", "Our DFT code, DD-RSH-CAM's screened stand-in single point with band energies (5 atoms, 144 k-points, bands at 2 k-points): 62 s on 16 vCPUs (AMD EPYC).", "Our DFT code, r²SCAN single point, 2 runs (5 atoms): 6 s (75 k-points) and 9 s (288 k-points) on 4 vCPUs.", "Our DFT code, r²SCAN single point with band energies, 3 runs (5 atoms, 75 k-points): from 7 s (bands at 18 k-points) to 12 s (bands at 68 k-points) on 4 vCPUs (AMD EPYC), summing to 30 s.", "Our DFT code, HSE06 single point with band energies (5 atoms, 144 k-points, bands at 2 k-points): 50 s on 16 vCPUs (AMD EPYC).", "Our DFT code, r²SCAN single point with band energies (5 atoms, 144 k-points, bands at 4 k-points): 7 s on 4 vCPUs (AMD EPYC).", "Our DFT code, r²SCAN DFPT Γ-point phonons, permittivity and Born charges with their ground state (5 atoms, 144 k-points, 405-point k-mesh for the density and further k-points of its own for the field's response): 33 s on 16 vCPUs (AMD EPYC).", "pydefect, finite-size charge corrections, 11 runs: 2 to 3 s each on 4 vCPUs, summing to 25 s.", "Its runs, timed or not, include those on the perfect crystal, and the semilocal search for the defect's structures."]}}